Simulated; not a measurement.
{"property": "XPS core-level shifts at a defect", "host": "4H-SiC", "formula": "SiC", "space_group": "P6_3mc", "defect": "Cl on a site of C next to N on a site of C", "symbol": "Cl_C–N_C(0)", "charge": 0, "series": ["Core-level shifts of Cl in 4H-SiC", "Core-level shifts of N in 4H-SiC", "Core-level shifts of the host's atoms around a guest on a site of C next to N on a site of C in 4H-SiC"], "method": "Every value is calculated by DFT, and not measured, in the plane-wave PAW program VASP 6.6.1. The cell has 160 sites, on a lattice from r²SCAN in our DFT code, with one mean-value k-point, a cutoff of 410 eV and the PAW files C, Cl_GW, N and Si_GW. The start is the lowest state of this charge in an earlier search of many sites, shapes and spins, in r²SCAN and HSE06. Its relaxation is in the meta-GGA r²SCAN, as a closed shell. That state's bonds, charges and core levels are used to choose at most three atoms, within 5.5 Å of the defect. On that structure, r²SCAN, the screened hybrid HSE06 and the GGA PBEsol give each one's binding energy as the difference of two total energies (ΔSCF), without and with a whole core hole. Its electron leaves the cell, the valence electrons relax, and the atoms and the other core electrons are held. The hole has no spin, and there is no spin–orbit coupling. Such an energy holds a constant of the PAW file, so only its shift is given, from a reference in the same supercell. Our own code aligns each cell with the perfect one by its far atoms' core levels, and takes out the potential of a charged defect's images, as Kumagai and Oba's point charges (Phys. Rev. B 89, 195205) in the crystal's calculated static permittivity. Bader charges are from critic2, with the smooth valence density summed in the whole density's basins, so they can differ from all-electron ones. The warm-ups start from neutral atoms' density, which in a charged cell draws a harmless warning from VASP's mixer (BRMIX).", "definitions": "A positive shift is to a higher binding energy. It's that between two peaks of one sample, with one Fermi level, in the limit of few defects. A defect that moves the Fermi level also moves all the peaks together, which isn't counted. A charged defect's own potential is counted, with no screening by free carriers or by a nearby defect of the other sign. The initial-state part is from the Kohn–Sham core level in the ground state, and the screening part is the rest, which is negative where the electrons screen the hole better than at the reference. The final state is the one that an SCF with a closed shell reached, and there are no satellites, widths or intensities. Few atoms lie beside a dilute defect, so a shift doesn't show that its peak could be seen. A small v is a vacancy.", "lab_check": "This method missed its lab check, whose mark was a mean miss of 25%. On 36 shifts of a host's atom with one or two known bonds changed, r²SCAN's mean miss was 0.63 eV, or 56% of the measured shifts' mean size (59% in HSE06 and 52% in PBEsol). Of the 34 that were measured at 0.3 eV or more, it gave 33 the right sign and 1 almost no shift, but it gave the smaller shift of Si–H in silicon the wrong sign. All are lines of O, C, Si, Ge or As, so no metal's line was checked, and none was measured at a lone defect in a bulk crystal. They are of the same bond at a surface, at an interface or in a film, where its strain, screening and charge differ. Our shift was too large in 13 of the 14 where our defect was charged (mostly O–H), and too small in 15 of the 22 where it was neutral. On 6 shifts between two forms of a guest, mostly in heavily doped or implanted samples, r²SCAN's mean miss was 2.55 eV (89%), with every sign right. Most of that miss is from two shifts in SiO₂ between forms of opposite charge, which it made about 2.5 times too large.", "known_error": "In our tests in r²SCAN, a cell about twice as large moved 35 shifts at 16 charged defects by a mean 0.02 eV (1.5% of their mean size) and at most 0.08, and 12 shifts at 6 neutral ones by a mean 0.04 eV (6%) and at most 0.15, at a deep defect in silicon. A cutoff of 600 eV with harder PAW files for the light elements moved 20 shifts by a mean 0.01 eV (0.7%). Like atoms' core levels in the perfect cells differ by up to 0.04 eV, and mostly by under 0.01, so a shift of under 0.1 eV means little. Searching 61 defects again, with three times the random moves, found a lower state at 7 of their 183 stable charges (4%).", "notes": ["In our tests on a few gas molecules, the frozen core of this PAW file for Si made Si 2p shifts about 10% larger than all-electron ΔSCF's in PySCF with bonds to F or Cl, and about 20% with bonds to O."], "lines": [{"line": "Cl 2p", "atom": "Cl1", "which": "the defect's own Cl", "neighbours_in_r²SCAN": "4 Si at 2.18 to 2.69 Å and 1 N at 2.80 Å", "Bader_charge_in_r²SCAN_e": -0.88, "against": "the line of Cl_C(+3) in the same crystal", "shift_eV": {"r²SCAN": -2.12, "HSE06": -2.14, "PBEsol": -2.05}, "agreement_between_methods": "The three methods agree on the sign. They span 0.09 eV, or 4% of their mean size.", "parts_in_r²SCAN_eV": {"initial_state": -2.26, "screening": 0.14}, "alignment_and_images_included_in_r²SCAN_eV": -0.93, "reference_sites_in_r²SCAN": [{"neighbours": "4 Si at 2.28 to 2.38 Å", "Bader_charge_e": -0.92}]}, {"line": "N 1s", "atom": "N2", "which": "the defect's own N", "neighbours_in_r²SCAN": "3 Si at 1.74 to 1.78 Å", "Bader_charge_in_r²SCAN_e": -2.27, "against": "the line of N_C(+1) in the same crystal", "shift_eV": {"r²SCAN": -2.02, "HSE06": -2.06, "PBEsol": -1.9}, "agreement_between_methods": "The three methods agree on the sign. They span 0.16 eV, or 8% of their mean size.", "parts_in_r²SCAN_eV": {"initial_state": -2.02, "screening": 0.0}, "alignment_and_images_included_in_r²SCAN_eV": -0.21, "reference_sites_in_r²SCAN": [{"neighbours": "4 Si at 1.91 to 1.92 Å", "Bader_charge_e": -2.29}]}, {"line": "Si 2p", "atom": "Si5", "which": "the Si whose bonds the defect changes most, or one of several such, which is on or near a site of its own, 1.8 Å from the nearest part of the defect", "neighbours_in_r²SCAN": "1 N at 1.78 Å, 2 C at 1.88 Å and 1 Si at 2.33 Å", "Bader_charge_in_r²SCAN_e": 2.0, "against": "the line of Si on the same kind of site in the perfect crystal", "shift_eV": {"r²SCAN": -0.13, "HSE06": -0.11, "PBEsol": -0.1}, "shift_from_the_mean_line_of_all_its_sites_eV": {"r²SCAN": -0.15, "HSE06": -0.13, "PBEsol": -0.12}, "agreement_between_methods": "The three methods don't settle the sign, as at least one is within 0.1 eV of zero. They span 0.03 eV, or 26% of their mean size.", "parts_in_r²SCAN_eV": {"initial_state": 0.05, "screening": -0.18}, "alignment_and_images_included_in_r²SCAN_eV": 0.13, "reference_sites_in_r²SCAN": [{"is_this_atom's": true, "share": 0.5, "neighbours": "4 C at 1.88 to 1.89 Å", "Bader_charge_e": 2.74, "shift_from_the_mean_eV": -0.02}, {"share": 0.5, "neighbours": "4 C at 1.89 to 1.90 Å", "Bader_charge_e": 2.73, "shift_from_the_mean_eV": 0.02}]}], "structure_in_r²SCAN": {"shape": "One Cl lies on a 4-fold site of C, with 4 Si at 2.18 to 2.69 Å and 1 N at 2.80 Å. One N lies 0.53 Å from a 4-fold site of C, with 3 Si at 1.74 to 1.78 Å. Those two atoms are 2.80 Å apart. Of the host's other atoms, these have drawn together: Si–Si from 3.08 to 2.33 Å, Si–Si from 3.08 to 2.48 Å, Si–Si from 3.08 to 2.47 Å and Si–Si from 3.08 to 2.47 Å. The site of C that holds Cl is of kind 1 of 2, which has 4 Si at 1.88 to 1.90 Å in the perfect crystal. The site of C that holds N is of kind 1 of 2, which has 4 Si at 1.88 to 1.90 Å in the perfect crystal.", "largest_force_eV_per_Å": 0.02, "triplet_above_the_closed_shell_at_this_structure_and_k_point_eV": 0.88, "nearest_and_most_shifted_atoms": {"columns": "atom, x, y and z (Å from the defect's middle), Bader charge (e), and initial-state shift (eV; C 1s, Cl 2p, N 1s and Si 2p) from its own site in the perfect crystal, or for one of the defect's own atoms from its reference", "rows": ["Cl1 1.384 -0.155 0.120 -0.88 -2.26", "N2 -1.384 0.155 -0.120 -2.27 -2.02", "Si3 -1.676 -0.090 -1.823 +2.82 +0.38", "Si4 -1.683 1.687 0.690 +2.82 +0.44", "Si5 -0.955 -1.247 0.885 +2.00 +0.05", "Si6 1.352 -0.155 -2.062 +2.73 +1.01", "Si7 1.352 1.924 0.832 +2.73 +0.94", "Si8 3.471 -1.390 0.993 +1.91 -0.68", "Si9 -3.286 -1.307 0.916 +2.18 -0.20", "C10 -0.171 2.605 0.106 -2.75 +0.23", "C11 -1.725 1.658 -2.439 -2.75 +0.08", "C12 -0.193 -1.055 -2.453 -2.74 +0.35", "C13 -3.250 2.510 0.108 -2.73 +0.13", "C14 4.461 -0.123 0.084 -2.79 -0.05", "C15 -1.746 1.596 2.579 -2.72 +0.31", "C16 2.843 -2.871 0.082 -2.79 -0.01", "C17 1.334 1.632 2.640 -2.74 +0.40", "C18 2.908 2.537 0.111 -2.74 +0.36", "C19 1.348 1.639 -2.435 -2.73 +0.48"]}, "references": {"Cl_C(+3)": "One Cl lies on a 4-fold site of C, with 4 Si at 2.28 to 2.38 Å. The site of C that holds Cl is of kind 2 of 2, which has 4 Si at 1.89 Å in the perfect crystal.", "N_C(+1)": "One N lies on a 4-fold site of C, with 4 Si at 1.91 to 1.92 Å. The site of C that holds N is of kind 1 of 2, which has 4 Si at 1.88 to 1.90 Å in the perfect crystal."}, "primitive_cell_Å": ["3.0779 0.0000 0.0000", "-1.5390 2.6655 0.0000", "0.0000 0.0000 10.0772"], "supercell_matrix": [[0, 4, 0], [2, -1, -1], [-5, -2, 0]], "nearest_image_Å": 12.3}, "run_times": ["r²SCAN relaxation in VASP, with core levels and a triplet's single point, 3 runs (160 atoms): 338 to 560 s each on 16 vCPUs (AMD EPYC).", "r²SCAN relaxation of the perfect cell in VASP, with core levels and Bader charges (160 atoms): 369 s on 16 vCPUs (AMD EPYC).", "r²SCAN single point in VASP, and its Bader charges in critic2, 4 runs (160 atoms): 202 to 294 s each on 16 vCPUs (AMD EPYC).", "r²SCAN single points without a core hole and with each, in VASP, from a semilocal warm-up, 5 runs (160 atoms): 234 to 752 s each on 16 vCPUs (AMD EPYC, Intel Xeon).", "HSE06 single point without a core hole, in VASP, from a semilocal warm-up, 4 runs (160 atoms): 651 to 760 s each on 16 vCPUs (AMD EPYC).", "HSE06 single point with a core hole, in VASP, from a semilocal warm-up, 9 runs (160 atoms): 397 to 755 s each on 16 vCPUs (AMD EPYC, Intel Xeon).", "PBEsol single points without a core hole and with each, in VASP, from a semilocal warm-up, 5 runs (160 atoms): 153 to 303 s each on 16 vCPUs (AMD EPYC).", "PBEsol single point without a core hole, in VASP, from a semilocal warm-up (160 atoms): 72 s on 16 vCPUs (AMD EPYC)."]}